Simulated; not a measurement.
{"formula": "LuIrSi", "space_group": "Pnma", "property": "Seebeck coefficient against doping and temperature", "of": {"carriers": "electrons"}, "method": {"name": "Boltzmann equation at a constant relaxation time, on HSE06's bands with spin–orbit coupling, as our own script fitted them to its levels and r²SCAN's", "program": "The DFT code and BoltzTraP2 26.3.1", "known_error": "In our tests on five undoped semimetals at 300 K, it had the wrong sign in two, and missed the measured coefficients by 8 to 79 μV/K, while it gave another, Fe₂VAl, a false gap of about 1 eV. In later tests with the DFT code on ScAs and WSi₂, whose bands overlap by over 1 eV, it had the right signs, and missed their small coefficients by up to 7 μV/K. Our only test on a doped crystal whose bands overlap by over 0.1 eV in r²SCAN was Cu₃SbSe₄, which is really a semiconductor, and there it missed measured coefficients by up to 370 μV/K."}, "notes": ["Each mass is that of one parabolic band with as many electrons and the same conductivity or Seebeck coefficient. Those are of the electrons alone, and count the undoped crystal's own among them.", "The values without an axis are for grains of all orientations side by side.", "While one sign of carrier conducts, the coefficient depends on how the relaxation time changes with energy, and not on its length. The second set of values has scattering in proportion to the density of states, which in doped crystals missed measurements by more, nearly always falling short, and sometimes had the wrong sign. Among undoped semimetals it had the measured sign in CoSi, NbP, NbAs, TaAs and ScAs, but on r²SCAN's bands not in Fe₂VAl.", "Doping only moves the Fermi level in the static crystal's bands, which is crude at 10²¹ per cm³. Phonon drag and polarons are left out, and whether the crystal can be so doped or so heated isn't calculated."], "caution": "Some of these results are doubtful; see the notes after them.", "structure": {"cell": {"a": 6.668, "b": 4.143, "c": 7.385}, "sites": [["Lu", "4c", 0.0063, 0.25, 0.1873], ["Ir", "4c", 0.1584, 0.25, 0.564], ["Si", "4c", 0.2948, 0.25, 0.8858]], "relaxed_in": "r²SCAN", "starting_structure": "a measured one from the Crystallography Open Database"}, "values": {"net_doping_per_cm3": [1e+18, 1e+19, 1e+20, 1e+21], "seebeck_coefficient_microvolt_per_K": {"300 K": [-8, -9, -9, -10], "600 K": [-12, -12, -13, -17], "900 K": [-13, -13, -14, -22]}, "seebeck_coefficient_with_scattering_by_density_of_states_microvolt_per_K": {"300 K": [-4, -4, -4, -6], "600 K": [-3, -3, -4, -14], "900 K": [-3, -3, -5, -15]}, "seebeck_coefficient_by_axis_microvolt_per_K": {"a": {"300 K": [-35, -35, -35, -33], "600 K": [-62, -62, -62, -56], "900 K": [-77, -77, -77, -72]}, "b": {"300 K": [-16, -16, -16, -17], "600 K": [-29, -29, -29, -31], "900 K": [-35, -35, -36, -40]}, "c": {"300 K": [11, 11, 11, 18], "600 K": [27, 27, 28, 34], "900 K": [40, 40, 40, 43]}}, "conductivity_over_relaxation_time_1e18_per_ohm_m_s": {"300 K": [71, 71, 72, 80], "600 K": [73, 73, 74, 80], "900 K": [76, 76, 76, 82]}, "conductivity_over_relaxation_time_by_axis_1e18_per_ohm_m_s": {"a": {"300 K": [37, 38, 39, 56], "600 K": [40, 40, 41, 57], "900 K": [43, 43, 44, 59]}, "b": {"300 K": [89, 89, 90, 110], "600 K": [91, 91, 93, 110], "900 K": [95, 95, 96, 110]}, "c": {"300 K": [88, 88, 87, 76], "600 K": [89, 88, 87, 74], "900 K": [90, 90, 88, 75]}}, "undoped_seebeck_coefficient_microvolt_per_K": {"300 K": -8, "600 K": -12, "900 K": -13}, "undoped_seebeck_coefficient_with_scattering_by_density_of_states_microvolt_per_K": {"300 K": -4, "600 K": -3, "900 K": -3}, "undoped_seebeck_coefficient_by_axis_microvolt_per_K": {"a": {"300 K": -35, "600 K": -62, "900 K": -77}, "b": {"300 K": -16, "600 K": -29, "900 K": -35}, "c": {"300 K": 11, "600 K": 27, "900 K": 40}}, "undoped_conductivity_over_relaxation_time_1e18_per_ohm_m_s": {"300 K": 71, "600 K": 73, "900 K": 76}, "undoped_conductivity_over_relaxation_time_by_axis_1e18_per_ohm_m_s": {"a": {"300 K": 37, "600 K": 40, "900 K": 43}, "b": {"300 K": 89, "600 K": 91, "900 K": 95}, "c": {"300 K": 88, "600 K": 89, "900 K": 90}}, "undoped_carriers_of_each_sign_per_cm3": {"300 K": 8.4e+20, "600 K": 9e+20, "900 K": 1e+21}, "fermi_level_above_the_conduction_band_bottom_eV": {"300 K": [0.24, 0.24, 0.25, 0.33], "600 K": [0.24, 0.24, 0.25, 0.33], "900 K": [0.24, 0.24, 0.25, 0.33]}, "conductivity_mass_in_electron_masses": {"300 K": [0.69, 0.69, 0.7, 0.75], "600 K": [0.72, 0.72, 0.73, 0.78], "900 K": [0.76, 0.76, 0.77, 0.82]}, "seebeck_mass_in_electron_masses": {"300 K": [1.4, 1.4, 1.4, 1.4], "600 K": [1.4, 1.4, 1.4, 1.4], "900 K": [1.3, 1.3, 1.3, 1.3]}, "highest_power_factor_over_relaxation_time_1e10_W_per_m_K2_s": {"300 K": 0.8, "600 K": 2.3, "900 K": 4.0}, "doping_at_that_power_factor_per_cm3": {"300 K": 8e+20, "600 K": 1e+21, "900 K": 1e+21}, "seebeck_coefficient_at_that_power_factor_microvolt_per_K": {"300 K": -10, "600 K": -17, "900 K": -22}, "overlap_of_these_bands_eV": 0.55}, "ground_state": {"method": "r²SCAN", "program": "dft", "energy_above_hull_meV_per_atom": 0, "magnetic_order": "none"}, "notes_on_the_results": {"notes": ["The bands are r²SCAN's, corrected by a fit to HSE06's own levels at 52 k-points. Near the edges the fit misses a point that is left out of it by about 10 meV, on average.", "The bands have an overlap of 0.55 eV, against an overlap of 0.68 eV in r²SCAN with spin–orbit coupling. A narrow gap or an overlap can change much with the method, and these results with it. HSE06 was made self-consistent on a thin k-mesh, which can widen a narrow gap by about 0.05 eV.", "Within 0.3 eV of their bottom, the conduction bands have minima at a point near k = (0, 0.43, 0) (2 valleys). Here k is in the reciprocal axes of the conventional cell. Valleys with a barrier of under 15 meV between them count as one.", "BoltzTraP2 interpolated the bands from 788 k-points that symmetry leaves distinct, and misses further points in and around the overlap by about 2 meV.", "If the real crystal has a gap, even HSE06 may leave it too narrow or closed, since the structure was relaxed without one, which can move the bonds that set it.", "The undoped crystal's own electrons and holes change the coefficient by 10 μV/K or more up to 10²¹ per cm³ at 300 K, up to 10²¹ at 600 K and up to 10²¹ at 900 K, and the second set's often at heavier doping and lower temperature too. Those values hang on the overlap, and on giving electrons and holes the same relaxation time.", "The undoped values hang on the overlap, and the coefficient above all on the assumption that electrons and holes have the same relaxation time.", "The highest power factor is sought among the dopings of 10¹⁷ to 10²¹ per cm³ that give the coefficient the carriers' own sign, and leave the Fermi level within 0.5 eV of the overlap. At 600 and 900 K it is still rising at one of those limits. At 300, 600 and 900 K its coefficient is under 100 μV/K in size, so the carriers' own conduction of heat would leave a poor thermoelectric."]}, "run_times": {"this_property": ["r²SCAN+SOC single point with band energies, 18 runs (12 atoms, 240 k-points): from 14 s (bands at 10 k-points) to 2.0 min (bands at 63 k-points) on 16 vCPUs, summing to 14 min.", "Gaussian-process model of a hybrid's correction to the bands, 4 runs: 2 to 3 s each on 4 vCPUs (Intel Xeon), summing to 9 s.", "HSE06+SOC single point with band energies, 6 runs (12 atoms, 24 k-points, light settings): from 86 s to 3.4 min (both of those: bands at 6 k-points) on 32 vCPUs (Intel Xeon), summing to 13 min.", "BoltzTraP2, band interpolation and Boltzmann transport (12 atoms, 10 bands, 788 irreducible k-points): 25 s on 4 vCPUs (Intel Xeon).", "BoltzTraP2, band interpolation and search for valleys (12 atoms, 10 bands, 788 irreducible k-points): 21 s on 4 vCPUs (Intel Xeon).", "Together these used 11 vCPU-hours."]}}